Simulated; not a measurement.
{"formula": "MgMn2F6", "space_group": "P4_2/mnm", "property": "band gap", "method": {"name": "HSE06, without phonons or spin–orbit coupling", "program": "dft", "known_error": "We have no test on such salts of divalent manganese, and in our tests on ten ionic halides without moments, to which it gave 4 to 6 eV, HSE06 was 1.1 to 2.6 eV narrower than the measured band gap."}, "notes": ["Excitations within a partly filled d shell can absorb light far below this gap.", "The remaining notes are on the crystal's structure and ground state.", "r²SCAN+U can choose the wrong magnetic order, or give one to a crystal that really has none."], "structure": {"cell": {"a": 4.803, "c": 9.665}, "sites": [["Mg", "2a", 0, 0, 0], ["Mn", "4e", 0, 0, 0.3338], ["F", "4f", 0.2934, 0.2934, 0], ["F", "8j", 0.3091, 0.3091, 0.3423]], "relaxed_in": "r²SCAN+U (U = 1.7 eV on Mn)", "starting_structure": "a guess, made by putting other elements into another crystal's structure, and relaxing or resizing it with learned potentials"}, "values": {"band_gap_eV": 5.21, "gap_type": "indirect", "valence_top_at": "X", "conduction_bottom_at": "Γ", "least_direct_gap_eV": 5.4, "least_direct_gap_at": "Γ", "sizes_of_the_largest_moments_within_atomic_spheres_μB": {"Mn": 4.27}}, "ground_state": {"method": "r²SCAN+U", "program": "dft", "energy_above_hull_meV_per_atom": 6, "band_gap_eV": 4.06, "magnetic_order": "antiferromagnetic"}, "run_times": {"this_property": ["HSE06 single point with band energies (18 atoms, 32 k-points, bands at 1 k-point, spin-polarised): 40 s on 16 vCPUs (AMD EPYC)."]}}